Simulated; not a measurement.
{"formula": "C6H8NNaO5", "space_group": "Ima2", "property": "spontaneous polarisation and its reversal", "method": {"name": "r²SCAN+rVV10, by the Berry phase along a path from a relaxed non-polar structure, at 0 K", "program": "The DFT code, with our own scripts for that structure, the path, the branch and the barrier", "known_error": "In our only test against measurement of a route that moves protons, the tilting of thiourea's molecules, the polarisation was 1.9 times the measured one, and in ice a route that passes them between molecules gave one opposite to the molecules' own dipoles."}, "notes": ["The polarisation is the change from the reference, a non-polar structure halfway to the reversed crystal, on the one branch that the Berry phase follows over 8 points of a path from there to the crystal, which are interpolated and not relaxed. It is the charge that this route carries, and one that moves other atoms, or turns whole molecules, can give another size or the opposite sign.", "Protons move on this route. One that turns whole molecules or groups right over isn't tried, and may be far easier, with a polarisation of another size or the opposite sign.", "The reference was relaxed with its symmetry held, and is given with its own axes, origin and order of sites.", "The shifts of the crystal's sites run from the reference to the crystal, and are measured from the mean of the O atoms.", "The reference is the top of the path. Another route could be easier.", "The ideal field comes from the path's steepest slope of the energy against the polarisation, with the whole crystal turning over at once. Real crystals switch at far lower fields, by moving the walls between domains, if they don't break down first.", "References were sought only in the crystal's primitive cell. An antipolar order that needs a larger cell wasn't tried, and could lie far lower, even below the crystal.", "The remaining notes are on the crystal's structure and ground state.", "The gap in r²SCAN+rVV10 is typically 20 to 30% too narrow, by our tests."], "caution": "Some of these results are doubtful; see the notes after them.", "structure": {"cell": {"a": 6.689, "b": 19.485, "c": 6.42}, "sites": [["Na", "4b", 0.25, 0.2315, 0.0013], ["C", "4b", 0.25, 0.0059, 0.4549], ["C", "4b", 0.25, 0.0282, 0.6621], ["C", "4b", 0.25, 0.5188, 0.3272], ["C", "4b", 0.25, 0.5632, 0.9137], ["C", "4b", 0.25, 0.5879, 0.2858], ["C", "4b", 0.25, 0.6123, 0.0773], ["O", "4b", 0.25, 0.1179, 0.8919], ["O", "4b", 0.25, 0.1412, 0.5608], ["O", "4b", 0.25, 0.6777, 0.0378], ["O", "8c", 0.0035, 0.2362, 0.2553], ["N", "4b", 0.25, 0.0994, 0.7068], ["H", "4b", 0.25, 0.0438, 0.3315], ["H", "4b", 0.25, 0.4995, 0.4851], ["H", "4b", 0.25, 0.5821, 0.7548], ["H", "4b", 0.25, 0.6254, 0.4107], ["H", "8c", 0.0831, 0.708, 0.8434], ["H", "8c", 0.0866, 0.7303, 0.1911]], "relaxed_in": "r²SCAN+rVV10", "starting_structure": "a measured one from the Crystallography Open Database"}, "values": {"spontaneous_polarisation_μC_per_cm2": 4.2, "switching_barrier_upper_bound_meV_per_atom": 11.3, "polar_well_depth_upper_bound_meV_per_atom": 11.3, "ideal_switching_field_upper_bound_MV_per_cm": 66.7, "its_components_along_the_axes_μC_per_cm2": {"c": -4.2}, "quanta_between_branches_μC_per_cm2": {"c": 24.6}, "shifts_along_the_polarisation_Å": {"Na": 0.64, "C1": -0.3, "C2": -0.4, "C3": -0.22, "C4": -0.04, "C5": 0.05, "C6": 0.15, "O1": -0.77, "O2": -0.85, "O3": 0.4, "O4": 0.61, "N": -0.68, "H1": -0.45, "H2": -0.3, "H3": 0.04, "H4": 0.19, "H5": 0.52, "H6": 0.54}, "reference_band_gap_eV": 2.07, "reference_energy_above_the_crystal_meV_per_atom": 11.3, "reference_structure": {"space_group": "Imma", "cell": {"a": 6.307, "b": 6.627, "c": 20.141}, "sites": [["Na", "4e", 0, 0.25, 0.2141], ["C", "4e", 0, 0.25, 0.4726], ["C", "4e", 0, 0.25, 0.6115], ["C", "8i", 0.1926, 0.25, 0.5069], ["C", "8i", 0.1926, 0.25, 0.5751], ["O", "4e", 0, 0.25, 0.676], ["O", "8g", 0.25, 0.007, 0.25], ["O", "8i", 0.1718, 0.25, 0.3721], ["N", "4e", 0, 0.25, 0.4021], ["H", "8i", 0.1606, 0.25, 0.8971], ["H", "8i", 0.1619, 0.25, 0.0213], ["H", "16j", 0.1754, 0.0825, 0.7192]]}}, "ground_state": {"method": "r²SCAN+rVV10", "program": "dft", "energy_above_hull_meV_per_atom": 293, "magnetic_order": "none"}, "notes_on_the_results": {"notes": ["The path has a gap at every point that was calculated.", "Another reference, in space group Imma, lies 187 meV per atom above the crystal. Its unrelaxed path's barrier is 187 meV per atom. By that route the polarisation would be 16.4 μC/cm² along −c, since other atoms end in other places, and so more or less charge is carried across the crystal.", "The search went on to far references, which take a large shear, or a shift of over 1.2 Å for some atom or 0.56 Å as a root mean square, but any that DFT was given couldn't be relaxed, or changed too far as it relaxed."]}, "run_times": {"this_property": ["r²SCAN+rVV10 relaxation, 7 runs (42 atoms): from 9 s (32 k-points, 3 steps) to 24 s (24 k-points, 10 steps) on 16 vCPUs, summing to 2.1 min.", "r²SCAN+rVV10 single point with band energies, 5 runs (42 atoms): from 10 s (32 k-points, bands at 37 k-points) to 14 s (24 k-points, bands at 30 k-points) on 16 vCPUs (Intel Xeon), summing to 59 s.", "r²SCAN+rVV10 single point with Berry-phase polarisation, 15 runs (42 atoms, 5×5×5 k-mesh): 9 to 30 s each on 16 vCPUs, summing to 4.8 min.", "r²SCAN+rVV10 relaxation, unconverged (42 atoms, 24 k-points, 30 steps): 88 s on 16 vCPUs (Intel Xeon).", "Together these used 2.5 vCPU-hours."]}}